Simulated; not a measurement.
{"formula": "GaSe2", "space_group": "Pm", "property": "band gap under pressure", "method": {"name": "r²SCAN+rVV10, from cells of slightly less and more volume with the shape and atoms relaxed, at 0 K", "program": "dft", "known_error": "In our tests of r²SCAN on nine mostly stiff crystals without moments, the gap's dE/d ln V was on average 1.0 eV from the measured one and its dE/dP 7 meV per GPa, though a soft crystal's error per GPa can be many times that."}, "notes": ["Its molecules, chains or layers are only weakly bound to one another, so the modulus, and any slope per GPa, is rough."], "caution": "Some of these results are doubtful; see the notes after them.", "values": {"gap_slope_with_pressure_meV_per_GPa": 7.2, "gap_slope_with_log_volume_eV": -0.16, "least_direct_gap_slope_with_log_volume_eV": -0.32, "hydrostatic_bulk_modulus_GPa": 22.3}, "structure": {"cell": {"a": 5.867, "b": 3.723, "c": 7.082, "beta": 102.98}, "sites": [["Ga", "1a", 0, 0, 0], ["Ga", "1b", 0.2765, 0.5, 0.7404], ["Se", "1a", 0.2922, 0, 0.4964], ["Se", "1a", 0.4132, 0, 0.9957], ["Se", "1a", 0.9043, 0, 0.3063], ["Se", "1b", 0.8606, 0.5, 0.7764]], "relaxed_in": "r²SCAN+rVV10", "starting_structure": "a calculated one from the Alexandria database"}, "ground_state": {"method": "r²SCAN+rVV10", "program": "dft", "energy_above_hull_meV_per_atom": 105, "band_gap_eV": 0.31, "magnetic_order": "none"}, "notes_on_the_results": {"notes": ["With 1% less and more volume (steps of 0.01 in ln V), and the shape and atoms relaxed, the pressure changes by +0.23 and −0.21 GPa, which is a bulk modulus of 22.3 GPa. Each 1% of volume changes a by 0.54%, b by 0.16% and c by 0.30%, and the angles too.", "The r²SCAN+rVV10 gap changes by +1 meV when squeezed and by −2 meV when stretched, so dE/d ln V is −0.16 eV and dE/dP is 7.2 meV per GPa.", "The least direct gap changes by +3 meV when squeezed and by −3 meV when stretched, so its dE/d ln V is −0.32 eV and its dE/dP is 14.2 meV per GPa.", "A slope of under 1 eV in the volume is within the method's error, so even its sign is unsure.", "The remaining notes are on the crystal's structure and ground state.", "The crystal's relaxation began in space group P1 with 6 atoms in the primitive cell, and ended within 0.03 Å of the higher symmetry of space group Pm.", "In r²SCAN+rVV10, a gap as narrow as this crystal's is often half the real one, or less."]}, "run_times": {"this_property": ["r²SCAN+rVV10 relaxation in a fixed cell, 9 runs (6 atoms, 280 k-points): from 14 s (1 step) to 58 s (7 steps) on 16 vCPUs, summing to 5.5 min.", "r²SCAN+rVV10 single point with band energies, 3 runs (6 atoms): from 14 s (160 k-points, bands at 109 k-points) to 23 s (168 k-points, bands at 112 k-points) on 16 vCPUs (Intel Xeon), summing to 55 s.", "Together these used 1.7 vCPU-hours."]}}